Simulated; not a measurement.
{"formula": "RbCe2Br8", "space_group": "P-1", "property": "relaxed structure and formation energy", "method": {"name": "r²SCAN+U (U = 1 eV on Ce)", "program": "dft", "known_error": "On oxides and halides of Ce and uranium in our tests, it missed measured formation enthalpies by 0.04 eV per atom on average."}, "notes": ["A learned potential took the relaxation's first steps, and DFT finished it. No distortion of lower symmetry was looked for, except any that an order of spins or orbitals brings, so the crystal may be unstable against one.", "The hull is built from a list of measured and predicted phases of these elements, in the same method. Most of those were relaxed by a learned potential and then loosely by DFT, which in a few left the potential's cell as it was.", "The energies of the metals with a U, and of O₂, F₂ and Cl₂, each have a shift that is fitted to measured formation enthalpies.", "The states at the Fermi level are averaged over about 0.1 eV.", "A label such as Br1 counts that element's sites, in the structure's order.", "The formation energy is relative to bcc Rb, Ce's fitted energy and solid Br₂.", "r²SCAN+U can choose the wrong magnetic order, or give one to a crystal that really has none."], "caution": "Some of these results are doubtful; see the notes after them.", "structure": {"cell": {"a": 7.177, "b": 7.236, "c": 8.705, "alpha": 82.14, "beta": 73.81, "gamma": 77.93}, "sites": [["Rb", "1a", 0, 0, 0], ["Ce", "2i", 0.3209, 0.3078, 0.4424], ["Br", "2i", 0.0767, 0.6572, 0.3332], ["Br", "2i", 0.2762, 0.928, 0.6045], ["Br", "2i", 0.3172, 0.1752, 0.1629], ["Br", "2i", 0.4009, 0.4308, 0.7186]], "relaxed_in": "r²SCAN+U (U = 1 eV on Ce)", "before_relaxation": {"source": "a guess, made by putting other elements into another crystal's structure, and relaxing or resizing it with learned potentials", "space_group": "C2/m", "cell": {"a": 11.338, "b": 9.157, "c": 8.959, "beta": 105.93}, "sites": [["Rb", "2a", 0, 0, 0], ["Ce", "4i", 0.3149, 0, 0.5546], ["Br", "4i", 0.2381, 0, 0.8213], ["Br", "4i", 0.4144, 0, 0.2887], ["Br", "8j", 0.1158, 0.1884, 0.3698]]}}, "values": {"formation_energy_eV_per_atom": -1.969, "energy_above_hull_meV_per_atom": 49, "band_gap_eV": 0.0, "states_at_fermi_level_per_eV_per_atom": 0.85, "unenhanced_sommerfeld_coefficient_mJ_per_K2_per_mol_of_atoms": 2.01, "density_g_per_cm3": 3.94, "volume_Å3_per_atom": 38.46, "magnetic_order": "ferromagnetic", "kind_of_order_is_decided_in_this_method": false, "net_moment_μB_per_formula_unit": 1.0, "dimensions_of_bonding": 3, "is_polar": false, "nearest_neighbours_Å": {"Ce–Br": 2.74, "Rb–Br": 3.51}, "neighbours": {"Rb": "6 Br (4 at 3.51 and 2 at 3.64 Å)", "Ce": "7 Br at 2.74 to 2.98 Å", "Br1": "2 Ce at 2.96 Å (107° apart) and 1 Rb at 3.64 Å", "Br2": "2 Ce at 2.95 and 2.98 Å (107° apart) and 1 Rb at 3.51 Å", "Br3": "1 Ce at 2.74 Å and 1 Rb at 3.51 Å", "Br4": "2 Ce at 2.91 and 2.97 Å (101° apart)"}, "lowest_mixture_of_other_formulas": [{"formula": "CeBr3", "space_group": "P6_3/m", "share_of_atoms": 0.636, "formation_energy_eV_per_atom": -2.246, "structure_is_from": "the Materials Project"}, {"formula": "RbBr3", "space_group": "Pnma", "share_of_atoms": 0.182, "formation_energy_eV_per_atom": -1.064, "structure_is_by_analogy": true}, {"formula": "Rb2CeBr5", "space_group": "Pnma", "share_of_atoms": 0.182, "formation_energy_eV_per_atom": -2.176, "structure_is_from": "the Materials Project"}], "energy_above_that_mixture_meV_per_atom": 49}, "notes_on_the_results": {"notes": ["The crystal's relaxation moved far from the starting structure.", "The crystal's relaxation began in space group C2/m with 11 atoms in the primitive cell, and didn't keep that symmetry.", "Through its 7 Br, Ce shares edges with 3 Ce. That count leaves out Rb.", "Another structure of this formula, one built by analogy with a form of CsCe₂Br₈, in space group C2/m, lies 2 meV per atom above the crystal, which counts as a tie, and its volume is about 3% larger.", "The magnetic order is undecided, since the lowest states are too close to rank with confidence.", "An earlier run with moments ended about 12 meV per atom below the ground state that is given, in a state of the electrons that the final runs didn't find again. So the crystal's energy is probably too high by about that, and the differences between its magnetic orders are in doubt.", "Occupations of the f shells' natural orbitals, out of 1 for each spin, with U = 1 eV on Ce: Ce, majority 0.54, 0.09, 0.05, 0.04 × 2, 0.03, 0.01 and minority 0.06, 0.04 × 2, 0.03 × 2, 0.01 × 2.", "The electrons with a U may settle in several states, and this is the lowest that a search found in this cell. The orbitals with a U have less symmetry than the starting structure, and the atoms were free to follow. An order of f orbitals can distort a crystal far more here than it really does. The moment on Ce is the spin alone, without the orbital moment, which opposes the spin and is usually larger.", "Any gap is under 0.05 eV. Its Fermi level lies less than 0.1 eV above a gap of about 0.5 eV, with 1 electron between them for every 11 atoms, and less than 0.1 eV below a gap of about 1.0 eV, with 1 hole between them for every 11 atoms.", "The crystal comes out as a metal with its U, which suits insulators: a U favours moments, and an order of charges or orbitals that would open a gap can be missed."]}, "run_times": {"relaxation_and_ground_state": ["The learned potential PET-MAD, first guess at the structure, which DFT may not use (11 atoms): 15 s on 4 vCPUs (AMD EPYC).", "r²SCAN+U single point, 4 runs (11 atoms, spin-polarised): from 73 s (18 k-points, light settings) to 3.7 min (30 k-points) on 4 vCPUs (Intel Xeon), summing to 8.0 min.", "r²SCAN+U single point, 32 runs: from 27 s (11 atoms, 72 k-points, spin-polarised, light settings) to 4.7 min (22 atoms, 45 k-points, spin-polarised, light settings) on 16 vCPUs, summing to 50 min.", "r²SCAN+U search for the lowest filling of the orbitals, 3 runs (11 atoms, spin-polarised, light settings): from 79 s (8 k-points) to 3.8 min (9 k-points) on 4 vCPUs (Intel Xeon), summing to 7.6 min.", "r²SCAN+U relaxation, 5 runs (11 atoms, spin-polarised): from 7.0 min (96 k-points, 2 steps) to 37 min (100 k-points, 29 steps) on 16 vCPUs (Intel Xeon), summing to 79 min.", "r²SCAN+U relaxation, 3 runs (22 atoms, spin-polarised, 2 steps): from 22 min (60 k-points) to 53 min (140 k-points) on 32 vCPUs (Intel Xeon), summing to 98 min.", "r²SCAN+U relaxation, with its SCF unconverged, 4 runs (22 atoms, spin-polarised): from 8.9 min (60 k-points) to 81 min (48 k-points, 20 steps) on 16 vCPUs (Intel Xeon), summing to 2.6 h.", "r²SCAN+U relaxation, stopped by an error (22 atoms, 48 k-points, spin-polarised, 30 steps): 2.6 h on 32 vCPUs (Intel Xeon).", "r²SCAN+U single point with band energies, 2 runs (11 atoms, 280 k-points, spin-polarised): 5.7 min (bands at 78 k-points) and 5.9 min (bands at 321 k-points) on 16 vCPUs (Intel Xeon).", "Together these used 216 vCPU-hours."]}}